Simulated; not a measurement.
{"formula": "SnO2", "space_group": "P4_2/mnm", "property": "point defect", "of": {"defect": "Cu on Sn's site"}, "method": {"name": "r²SCAN supercell at one k-point, searched from several starting structures in PBEsol, corrected for its size, and set against HSE06's band edges", "program": "VASP 6.6.1, with our DFT code for the band edges and the permittivity, and pydefect 0.10.1 for the correction", "known_error": "Twenty-nine levels of Ti to Cu, nearly all in tetrahedral semiconductors, were 0.2 eV from measured ones on average, but both in gaps of over 3.5 eV were 0.8 too high; formation energies were 0.5 eV off for Schottky and Frenkel pairs, nearly all in halides, and a like calculation of neutral oxygen vacancies was 0.8 eV off. This method failed a later check on 3d metals on a host atom's site, though it would have passed without the cases in Ge. It missed 8 of 35 measured levels, and we allowed at most a fifth. With each missed one put at a band edge, it was off by 19% of the gap on average, and a guess of mid-gap by 23%. That leaves out 10 more, which it hadn't been run for. Of the 19 in hosts other than Ge it missed 1, and was off by 10%, against that guess's 24%."}, "notes": ["Charges from +1 to −3 were calculated, in a supercell of 72 atoms whose images lie 9.5 Å apart. There, at one mean-value k-point, away from Γ, VASP relaxed 22 defect structures with PBEsol, and then, with r²SCAN, the best at each charge that the defect held. A relaxation stops, often at its first step in the second functional, once it is predicted to gain under 4 meV more in the first or 8 meV in the second, and that gain is counted. One that runs out of steps may have up to 50 meV left. The size correction (after Kumagai and Oba) uses a static permittivity of 9.6 to 11.9 by axis.", "Where Cu has a partly filled d or f shell, its levels are less sure, since r²SCAN misplaces such a shell.", "O₂ is taken as no richer than at 1000 K and 1 bar, and all else is at 0 K.", "Each charge's spin was chosen at a k-point that splits degenerate levels, and in PBEsol unless another came close there, so a higher one may be the true one. Only the nearest neighbours are listed, so longer bonds may be left out. HSE06 often makes so wide a gap too narrow, by a few tenths of an eV or, in the widest, by over 2 eV, so levels may lie further from one edge or both than is given, and one just inside the true gap may be missed. The edges' error also passes into the formation energies of charged states, and of those with a shallow or localised carrier.", "The remaining notes are on the crystal's structure and ground state.", "The gap of an oxide of Zn, Cd, In or tetravalent Sn in r²SCAN is often half the real one."], "caution": "Some of these results are doubtful; see the notes after them.", "structure": {"cell": {"a": 4.76, "c": 3.201}, "sites": [["Sn", "2a", 0, 0, 0], ["O", "4f", 0.3059, 0.3059, 0]], "relaxed_in": "r²SCAN", "starting_structure": "a measured one from the Crystallography Open Database"}, "values": {"host_band_gap_eV": 2.84, "stable_charges": null, "transition_levels": [{"charges": "+1/0", "above_valence_band_eV": null, "below_conduction_band_eV": null}, {"charges": "0/-1", "above_valence_band_eV": null, "below_conduction_band_eV": null}], "formation_energy_with_fermi_level_at_valence_band_top_eV": {"+1": null, "0": null, "-1": 4.27, "-2": 7.23}, "formation_energy_with_fermi_level_in_mid_gap_eV": 2.85, "growth_for_these_energies": {"favours_the_defect": "most", "chemical_potentials_from_elements_at_0_K_eV": {"Cu": -0.44, "Sn": -3.41}, "in_equilibrium_with": ["O₂ gas at 1000 K and 1 bar", "solid CuO from the Materials Project"]}, "unpaired_electrons": {"+1": 0, "0": 1, "-1": 2}}, "ground_state": {"method": "r²SCAN", "program": "our DFT code", "energy_above_hull_meV_per_atom": 0, "magnetic_order": "none"}, "notes_on_the_results": {"notes": ["Aligned by the mean electrostatic potential, HSE06's valence-band top lies 0.90 eV below r²SCAN's, and its conduction-band bottom 0.15 eV above r²SCAN's, whose gap is 1.80 eV with the supercell's settings. These values leave out spin–orbit coupling, which hardly changes the ground state's gap. Unless it is said below, a deep level stays put while those edges move, so its depth changes by that edge's shift.", "With r²SCAN, VASP also ran the states that are stable or nearly so in a larger supercell, of 144 atoms whose images lie 13.5 Å apart, but at a charge of +1, a filled level lies too near an empty one there to be sure that it holds its electrons. So they all keep the first cell's energies, of which that state's is less sure than usual.", "At a charge of −1, with two unpaired electrons and 52% of the atoms' spin on one Cu, it has 6 O at 2.02 Å, where Sn had 6 O at 2.06 Å. At a charge of 0, with one unpaired electron and 47% of the atoms' spin on one Cu, it has 6 O at 1.93 to 2.03 Å, where Sn had 6 O at 2.06 Å. At a charge of +1, it has 6 O at 1.95 Å, where Sn had 6 O at 2.06 Å.", "The following capture's numbers are only for information, and aren't settled, since the energy of one of its two charges isn't. At a charge of 0 the defect can capture an electron from the conduction-band bottom, which frees 1.83 eV. The atoms then move, by 1.0 amu^½ Å in mass-weighted distance, and give 0.57 eV to phonons, so the emission peaks at 1.26 eV. Of that relaxation, 0.29 eV is the correction for the cell's size, mostly for the ions' polarisation beyond it. The motion and its forces are only those within the cell. By the forces that set off that motion, the phonons' mean energy is 69 meV, and so the Huang–Rhys factor is 8.2. That makes the band 0.47 eV wide at half its height in the cold, and 0.50 eV at 300 K. The two states' parabolas cross 0.70 eV up, which is the classical barrier to capture without light. Any error in HSE06's gap passes into these energies. Stiff modes rule the phonons' mean energy, so the Huang–Rhys factor is a lower bound. This isn't the light of a transition within Cu's own d or f shells, which wasn't calculated. In our tests in GaN, this method's emission peaks were 0.15 to 0.9 eV too low.", "This method gives each carrier all of its band edge's move from r²SCAN to HSE06, or none of it, though a carrier may really take a part. Carriers that several atoms near the defect share are given none, which may leave the calculated state too low at a charge of +1 and 0. So the energy at a charge of +1 or 0 turns on that, and isn't settled. That leaves the list of stable charges and the levels (+1/0) and (0/−1) unsettled.", "These numbers aren't settled, and are only for information. The charges that came out stable are +1, 0 and −1. With the Fermi level at the valence-band top, the formation energy came out at 2.58 eV at a charge of +1 and 3.26 eV at 0. Counted from the valence-band top, the runs put the level (+1/0) at 0.68 eV and the level (0/−1) at 1.01 eV.", "With the Fermi level at the valence-band top, the formation energy is 11.79 eV at a charge of −3. By these runs that charge is never stable, and in a larger cell the defect may not keep it."]}, "run_times": {"this_property": ["Our DFT code, r²SCAN single point (6 atoms, 175 k-points): 2 s on 4 vCPUs (AMD EPYC).", "Our DFT code, HSE06 single point (6 atoms, 175 k-points): 9 s on 16 vCPUs (AMD EPYC).", "Our DFT code, r²SCAN single point with band energies (6 atoms, 250 k-points, bands at 4 k-points): 5 s on 4 vCPUs (AMD EPYC).", "Our DFT code, r²SCAN DFPT Γ-point phonons, permittivity and Born charges with their ground state (6 atoms, 192 k-points, further k-points of its own for the field's response): 4 s on one H100 GPU.", "pydefect, finite-size charge corrections, 28 runs: 2 to 4 s each on 4 vCPUs (AMD EPYC), summing to 77 s.", "Its runs, timed or not, include those on the perfect crystal, and any on an element, but not those behind its hull of competing phases."]}}